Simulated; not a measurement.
{"formula": "RhPd2Pt6", "space_group": "C2/m", "property": "optical response and colour of a metal", "method": {"name": "r²SCAN", "program": "dft", "known_error": "In our tests on 21 metals, its reflectance near 633 nm missed the measured one by 4 percentage points in the median, but by 19 to 28 in copper, TiN and AuAl₂, and in an earlier test by 38 in VN."}, "notes": ["The spectrum is that of independent particles, without local fields or spin–orbit coupling. The free electrons' damping isn't calculated, but taken as 0.1 eV. The transitions between bands are smeared by 0.1 eV, and their lifetimes, which would smooth peaks and dips, are left out.", "A reflectance is a flat surface's at normal incidence, and the colour is that of its mirror reflection in daylight. They and ε are means over polarisations. The film is free-standing and has that mean ε, and the sunlight is AM1.5G. The sphere is far smaller than the wavelength, and a value for a range is a mean over photon energy.", "The lowest plasmon is taken as the first energy at which ε₁ rises through zero with an ε₂ under 2, or under 5 if that zero is sharp. The strongest peak of energy loss can lie far higher. Over 8 eV ε₁ often grazes zero, so the plasmon can be many eV wide, and another zero could have counted. Its energy hasn't been tested against measurement."], "structure": {"cell": {"a": 7.199, "b": 4.734, "c": 8.194, "beta": 101.23}, "sites": [["Rh", "2a", 0, 0, 0], ["Pd", "4i", 0.334, 0, 0.556], ["Pt", "4i", 0.0034, 0, 0.6682], ["Pt", "4i", 0.3281, 0, 0.221], ["Pt", "4i", 0.3355, 0, 0.8898]], "relaxed_in": "r²SCAN", "starting_structure": "a calculated one from the Alexandria database"}, "values": {"unscreened_plasma_energy_of_free_electrons_eV": 7.39, "least_unscreened_plasma_energy_over_polarisations_eV": 7.01, "polarisation_of_plasmon_and_onset": "none, as they are those of the mean ε", "lowest_plasmon_eV": 22.47, "interband_onset_eV": null, "reflectance_percent": {"450 nm": 75, "550 nm": 79, "633 nm": 82, "650 nm": 83}, "permittivity_at_633_nm": {"ε1": -26, "ε2": 17}, "interband_ε2": {"0.5 eV": 156, "0.75 eV": 68, "1 eV": 42, "1.25 eV": 30, "1.5 eV": 24, "2 eV": 16, "3 eV": 9.3, "5 eV": 4.7}, "plasmonic_quality_−ε1/ε2_at_633_nm": 1.5, "colour_CIELAB": {"L*": 91, "a*": 1, "b*": 3, "C*": 3}, "sunlight_absorbed_by_an_opaque_piece_percent": 16, "daylight_through_a_10_nm_film_percent": 19, "width_of_hyperbolic_range_eV": 0.0, "absorption_of_a_small_sphere_in_water_um2_per_um3": {"400 to 700 nm": 11, "700 to 1350 nm": 1.4}, "mean_interband_ε2_from_800_to_2500_nm": 53}, "ground_state": {"method": "r²SCAN", "program": "dft", "energy_above_hull_meV_per_atom": 51, "magnetic_order": "none"}, "notes_on_the_results": {"notes": ["The free electrons' plasma energy is 7.39 eV (7.7 at 32° from a, 7.5 at 21° from c and 7.0 along b). The mean ε₁ first rises through zero at 7.82 eV, but with an ε₂ of 2.9 that is too damped to count as a plasmon. With such a loss a zero counts only if its width is under a fifth of its energy, and this one's width is 4.67 eV. The lowest zero that is sharp, or has little loss, is the plasmon at 22.47 eV.", "The mean ε₂ of the transitions between bands is already over 1 at 0.3 eV, the lowest energy that is looked at, so no onset is given. A clear window, in which it stays under 1 just above the plasmon, is looked for only where the plasmon lies under 5 eV.", "At 633 nm, depending on the polarisation, the reflectance runs from 81 to 84%, a contrast of 4 points by the unrounded values.", "The absorption of a small sphere of it in water has no strong, clear peak between 0.5 and 5 eV, but rises to 111 μm² per μm³ by 5 eV. The sphere's plasmon needs ε₁ near −3.5 and a small ε₂.", "From 7.71 eV to 7.90 eV, ε₁ is negative for one polarisation and positive for another. But to count as hyperbolic it has to be larger in size than ε₂ in both, and no such range is 0.05 eV wide. Within that stretch it comes nearest at 7.82 eV, where ε is −0.12 + 2.8i at 26° from a and 0.14 + 2.9i along b."]}, "run_times": {"this_property": ["r²SCAN single point with independent-particle optics (9 atoms, 480 k-points, 240-point k-mesh for the optics, 170 bands, k·p interpolation between the k-points): 4.2 min on 4 vCPUs (Intel Xeon)."]}}